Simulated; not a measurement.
{"formula": "C4H8ClLiO2", "space_group": "P2_12_12_1", "property": "effective masses", "method": {"name": "r²SCAN+rVV10 without spin–orbit coupling or phonons, as the bare bands' conductivity masses, averaged over each edge's carriers at 300 K", "program": "The DFT code and BoltzTraP2 26.3.1", "known_error": "We have no test on bands as narrow as its holes', whose masses depend strongly on the functional, and whose real carriers often hop as small polarons, while in our tests the electrons' masses of 12 semiconductors were 8% off HSE06's."}, "notes": ["A carrier's mass is the harmonic mean over directions.", "The distance to the next band is the least at one k-point, among the states within 0.1 eV of the edge.", "A density-of-states mass gives the effective density of states at 300 K, and can lie under the conductivity mass where a band isn't parabolic.", "Coordinates of k are in the reciprocal axes of the conventional cell.", "The remaining notes are on the crystal's structure and ground state.", "The gap in r²SCAN+rVV10 is typically 20 to 30% too narrow, by our tests."], "structure": {"cell": {"a": 7.114, "b": 7.437, "c": 11.359}, "sites": [["Li", "4a", 0.1393, 0.1226, 0.0366], ["H", "4a", -0.0037, 0.0333, 0.4706], ["H", "4a", 0.0391, 0.3333, 0.6042], ["H", "4a", 0.033, 0.8536, 0.6781], ["H", "4a", 0.0441, 0.2429, 0.4002], ["H", "4a", 0.0775, 0.5253, 0.2468], ["H", "4a", 0.0791, 0.0583, 0.7555], ["H", "4a", 0.0978, 0.8663, 0.2964], ["H", "4a", 0.1465, 0.6819, 0.8555], ["C", "4a", 0.0647, 0.0097, 0.2878], ["C", "4a", 0.0844, 0.1008, 0.4059], ["C", "4a", 0.1043, 0.8233, 0.8623], ["C", "4a", 0.1209, 0.9172, 0.7451], ["O", "4a", 0.1894, 0.0897, 0.2033], ["O", "4a", 0.2245, 0.9092, 0.9466], ["Cl", "4a", 0.1827, 0.6298, 0.4813]], "relaxed_in": "r²SCAN+rVV10", "starting_structure": "a measured one from the Crystallography Open Database"}, "values": {"electron_mass_mₑ": 1.7, "electron_masses_by_direction_mₑ": {"along c": 1.3, "along a": 1.4, "along b": 4.1}, "electron_density_of_states_mass_mₑ": 2.0, "effective_density_of_conduction_states_at_300_K_per_cm3": 7e+19, "conduction_bottom_at": "Γ", "distance_to_the_next_conduction_band_eV": 0.0, "hole_mass_mₑ": 14, "hole_masses_by_direction_mₑ": {"along c": 10, "along a": 14, "along b": 20}, "hole_density_of_states_mass_mₑ": 11, "effective_density_of_valence_states_at_300_K_per_cm3": 9.7e+20, "valence_top_at": "near k = (0, 0.27, 0)", "distance_to_the_next_valence_band_eV": 0.0}, "ground_state": {"method": "r²SCAN+rVV10", "program": "dft", "energy_above_hull_meV_per_atom": 194, "magnetic_order": "none"}, "run_times": {"this_property": ["r²SCAN+rVV10 single point with band energies, 6 runs (64 atoms, 18 k-points): from 22 s (bands at 24 k-points) to 2.1 min (bands at 320 k-points) on 16 vCPUs (AMD EPYC), summing to 7.4 min.", "BoltzTraP2, band interpolation and Boltzmann transport (64 atoms, 9 bands, 408 irreducible k-points): 12 s on 4 vCPUs (AMD EPYC).", "Together these used 2.0 vCPU-hours."]}}